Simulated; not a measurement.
{"formula": "Sr7Au3", "space_group": "P6_3mc", "property": "electric field gradients and quadrupole couplings", "method": {"name": "r²SCAN", "program": "dft", "known_error": "In our tests on 74 crystals, 83 quadrupole couplings of various elements lay typically 10% from the measured ones, and within 25% four times in five, though small ones can be far off."}, "notes": ["The gradients are for atoms at rest. Vzz is the tensor's principal value of largest size. A coupling is the size of eQVzz/h, for the isotope's tabulated quadrupole moment Q (Stone, IAEA, INDC(NDS)-0833, 2021). A site's number counts its element's sites in the structure's order. The gradients are calculated with harder PAW data than usual, which can change the gradients at elements other than Au by about a tenth.", "Spin–orbit coupling is left out, which can move the gradients at and beside Au. In our tests it moved some heavy elements' by next to nothing, and Bi's in Bi₂Se₃ by over half."], "caution": "Some of these results are doubtful; see the notes after them.", "values": {"sites": {"Sr1": {"Vzz_1e21_V_per_m2": 0.32, "asymmetry": 0.0, "isotope": "87Sr", "quadrupole_coupling_size_MHz": 2.36, "highest_NQR_line_MHz": 0.393}, "Sr2": {"Vzz_1e21_V_per_m2": 4.48, "asymmetry": 0.67, "isotope": "87Sr", "quadrupole_coupling_size_MHz": 33.0, "highest_NQR_line_MHz": 5.3}, "Sr3": {"Vzz_1e21_V_per_m2": 3.62, "asymmetry": 0.56, "isotope": "87Sr", "quadrupole_coupling_size_MHz": 26.7, "highest_NQR_line_MHz": 4.34}}}, "structure": {"cell": {"a": 11.091, "c": 7.234}, "sites": [["Sr", "2b", "1/3", "2/3", 0], ["Sr", "6c", 0.1248, 0.8752, 0.203], ["Sr", "6c", 0.4579, 0.5421, 0.5298], ["Au", "6c", 0.1883, 0.8117, 0.7929]], "relaxed_in": "r²SCAN", "starting_structure": "a measured one from the Crystallography Open Database"}, "ground_state": {"method": "r²SCAN", "program": "dft", "energy_above_hull_meV_per_atom": 0, "magnetic_order": "none"}, "notes_on_the_results": {"notes": ["By Löwdin's projections, Au's d orbitals hold 9.69 electrons, and dxy + dx²−y² − (dxz + dyz)/2 − dz² is +0.01, with z along the axis of Vzz. These counts move charge from anions to cations, so they compare only between sites with like neighbours, and to about 0.03 electron. A positive imbalance makes Vzz more positive, but uneven p orbitals, which aren't counted, often outweigh it.", "At Sr1, Sr2 and Sr3, a coarser mesh of k-points may change the gradient by up to a quarter, or by 0.04 × 10²¹ V/m² where it is small.", "Where the asymmetry is near 1, Vzz's sign and axis say little."]}, "run_times": {"this_property": ["r²SCAN single point with electric field gradients, 2 runs (20 atoms, 800 eV cutoff): 53 s (175 k-points) and 95 s (324 k-points) on 16 vCPUs (AMD EPYC).", "r²SCAN single point (20 atoms, 175 k-points): 32 s on 16 vCPUs (AMD EPYC).", "Together these used 48 vCPU-minutes."]}}